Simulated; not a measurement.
{"formula": "Al2O3", "crystal": "Al2O3", "space_group": "R-3c", "property": "how much a point defect lowers the lattice thermal conductivity", "of": {"defect": "W on Al's site", "site": "12c (0, 0, 0.1482)", "charge": 3, "unpaired_electrons": 0, "guest's_distance_from_that_site_in_r²SCAN_Å": 0.23, "masses_amu": {"W": 183.8, "Al": 27.0}, "1e20_per_cm3_as_percent_of_the_atoms": 0.085}, "series": ["Defects on Al's site in Al2O3, at a charge of +3, as scatterers of heat", "W on Al's site in Al2O3, at each charge, as a scatterer of heat", "W on Al's site in different crystals, at a charge of +3, as a scatterer of heat"], "method": {"programs": "VASP 6.6.1 for the forces, phono3py 4.13 for three-phonon scattering and the Boltzmann equation, FourPhonon 1.3 for four-phonon scattering, and our own scripts for the sum over the three lowest branches, isotope scattering (by Tamura's formula), relaxations, force constants and T-matrix", "steps": ["The defect's spin and starting structure were taken from a separate search of ours in VASP, among several structures. By that search's energies in r²SCAN, set against HSE06's band edges, this is its stable charge for Fermi levels from 0 to 2.77 eV above the valence-band top, in a gap of 8.11 eV.", "It was relaxed in r²SCAN in supercells of 80 and 160 sites, and from r²SCAN's structure in HSE06 and in PBEsol in 80, each at that method's own lattice constants, in a uniform background charge. Its distances and stretching constants are given for the large supercell in r²SCAN, and for the small one in the other two.", "In each of those, force constants were calculated for the guest and its first neighbours, and for any far-moved or spin-bearing atoms and their neighbours, by moves of ±0.02 Å, with symmetry used for equivalent atoms. In r²SCAN's small supercell that was done for the nearest 17 atoms, out to about the second neighbours, and every method takes the outer ones' part from there. In r²SCAN's large supercell it was also done for 10 atoms at the ends of the bonds beyond those that the strain weakens most, and every method takes their part from there. HSE06 and PBEsol take the change from the small supercell to the large one from r²SCAN. Further out, to about 8 Å, the change in the force constants comes from the defect's strain and the pure crystal's third-order constants.", "Each phonon's rate of scattering is the T-matrix's, which holds to all orders for one defect in an endless crystal (after Mingo and others, 2010). It's averaged over the defect's orientations, multiplied by the concentration, and added to the phonon's other rates. A rate that is given for a frequency is a weighted mean over the phonons within about 12% of it, each scaled to it as the fourth power (or within about 20% and as the square, for the pure crystal's). So near a sharp resonance it can be far from the rate at that very frequency. Mass and bonds interfere, so their separate parts don't add up to the whole. A resonance here is a frequency at which one scattering channel's phase shift rises through an odd multiple of π/2, where that channel scatters as strongly as it can. It may be sharp or very broad, and is counted only if the shift goes on by at least 0.1π before it falls back. The shifts are found with the crystal's spectrum smoothed over about 0.2% of its highest frequency, so a resonance that needs a sharper feature of that spectrum, such as a flat band's edge, isn't counted. In 200 tests on coarser grids of frequencies and wavevectors, 96% gave the same result within 3%. In the others the lowest resonance moved by up to 60%, or was found on only one grid.", "The pure crystal was relaxed in each method, at 0 K and with no thermal expansion. HSE06's was relaxed in r²SCAN with the hybrid's change in the forces and stress added, as found in a supercell of 80 atoms.", "Its harmonic force constants come from moving each atom by ±0.02 Å, in r²SCAN in a supercell of 160 atoms. HSE06's and PBEsol's are those, plus the method's own difference from r²SCAN in 80 atoms. Each supercell has one k-point, away from Γ, and a cutoff of 420 eV. The dipoles' long-range part has VASP's Born charges in PBEsol, and the electronic permittivity in r²SCAN from our DFT code. It's multiplied by 1.01 in HSE06 and 0.92 in PBEsol, as fitted to their distant force constants.", "Its third- and fourth-order constants were fitted to the forces in small, randomly shaken supercells, in r²SCAN and in PBEsol. HSE06 has no fit of its own. It takes r²SCAN's, with the third order multiplied by 0.99, the ratio of the two methods' cubic forces in one shaken supercell.", "The conductivity is the lattice's alone, with three-phonon, four-phonon and natural isotope scattering, and is a mean over directions unless one is named. Relaxation times were summed over a mesh of 2,535 wavevectors, except in the three lowest branches, which our own script summed over 6,000 distinct ones that crowd towards Γ. There the three- and four-phonon rates are interpolated, with the three-phonon ones near Γ calculated on meshes two and four times as fine. For longer waves than were calculated, both are taken to fall as the square of the frequency. What the full solution of the Boltzmann equation adds to the relaxation times' result was taken from a mesh of 441 wavevectors, and the tunnelling between branches was added."], "known_error": "This method missed our pass mark against measurements at 300 K. For 11 impurities that give few free carriers, r²SCAN's added thermal resistivity is typically off by a factor of 1.6, either way, where the mark was 1.5. The worst three are off by 2.5 to 3, and the conductivity itself typically by 22%. Of 21 pairs of their samples that differ clearly, 15 are in the right order. A twelfth impurity gave no result. No oxide is in that check. It's much worse for dopants that give free carriers. For five in Si, 3C-SiC and GaN, the measured added resistivity is typically four times r²SCAN's, and can be far more, probably because the carriers' own scattering is left out. So these values aren't those of a crystal with that many free carriers. The change in the force constants is cut off beyond the nearest atoms, in every method alike. Against r²SCAN's own forces for a frozen sound wave, on ten dopants, that put the bonds' part of the scattering off by about 10% in the middle of the acoustic band, and by a typical factor of 1.5 (2.7 at worst) at the lowest frequencies tested, either way. Against published calculations of 12 defects, r²SCAN's added resistivity is within 40% for nine. For three shallow dopants it's about two to four times smaller than theirs, which we haven't explained."}, "results": {"r²SCAN": {"mean_conductivity_at_300_K_without_free_carriers_W_per_m_K": {"pure": 38.8, "1e17 per cm³": 38.8, "1e18 per cm³": 38.3, "1e19 per cm³": 34.7, "1e20 per cm³": 22.1, "1e21 per cm³": 9.2}, "defects_per_cm3_that_lower_it_by": {"a tenth": 9.3e+18, "half": 1.5e+20}, "with_1e20_defects_per_cm3": {"fall_at_300_K_percent": 43, "added_thermal_resistivity_at_300_K_m_K_per_kW": 20, "conductivity_at_300_K_with_part_of_the_scattering_W_per_m_K": {"the change of mass alone": 27.7, "the change of the bonds alone": 28.6}, "other_conductivities_W_per_m_K": {"across c, at 300 K": {"pure": 38.9, "with_defects": 22.4}, "along c, at 300 K": {"pure": 38.7, "with_defects": 21.4}, "at 200 K": {"pure": 76.0, "with_defects": 32.6}, "at 400 K": {"pure": 26.5, "with_defects": 17.4}, "at 600 K": {"pure": 16.7, "with_defects": 12.7}, "with boundaries that limit free paths to 20 nm, at 300 K": {"pure": 13.3, "with_defects": 9.2}, "with boundaries that limit free paths to 100 nm, at 300 K": {"pure": 22.5, "with_defects": 12.9}, "with boundaries that limit free paths to 1000 nm, at 300 K": {"pure": 32.2, "with_defects": 17.1}}, "below_which_half_of_the_heat_is_carried_by_relaxation_times_at_300_K": {"frequency_THz": {"pure": 5.1}, "free_path_nm": {"pure": 53}}, "mean_scattering_rates_of_phonons_at_300_K_per_ns": {"2 THz": {"by_the_defects": 6.0, "by_their_mass_alone": 4.2, "by_their_bonds_alone": 1.3, "in_the_pure_crystal": 33}, "3 THz": {"by_the_defects": 88, "by_their_mass_alone": 66, "by_their_bonds_alone": 7.0, "in_the_pure_crystal": 75}, "4 THz": {"by_the_defects": 580, "by_their_mass_alone": 570, "by_their_bonds_alone": 27, "in_the_pure_crystal": 130}, "6 THz": {"by_the_defects": 280, "by_their_mass_alone": 87, "by_their_bonds_alone": 260, "in_the_pure_crystal": 260}, "8 THz": {"by_the_defects": 280, "by_their_mass_alone": 70, "by_their_bonds_alone": 270, "in_the_pure_crystal": 360}, "12 THz": {"by_the_defects": 260, "by_their_mass_alone": 43, "by_their_bonds_alone": 250, "in_the_pure_crystal": 350}}}, "lowest_resonance": {"frequency_THz": 3.8}, "the_guest's_neighbours": [{"to": "3 O", "distance_Å": 1.87, "stretching_constant_eV_per_Å2": 19.0}, {"to": "3 O", "distance_Å": 1.95, "stretching_constant_eV_per_Å2": 9.9}], "Al's_neighbours_in_the_pure_crystal": [{"to": "3 O", "distance_Å": 1.85, "stretching_constant_eV_per_Å2": 6.7}, {"to": "3 O", "distance_Å": 1.97, "stretching_constant_eV_per_Å2": 1.5}], "principal_stiffnesses_against_moving_that_atom_alone_eV_per_Å2": {"W": [40.5, 49.7, 49.7], "Al in the pure crystal": [20.3, 23.0, 23.0]}}, "HSE06": {"mean_conductivity_at_300_K_without_free_carriers_W_per_m_K": {"pure": 36.7, "1e17 per cm³": 36.6, "1e18 per cm³": 36.2, "1e19 per cm³": 32.9, "1e20 per cm³": 21.2, "1e21 per cm³": 8.92}, "defects_per_cm3_that_lower_it_by": {"a tenth": 9.7e+18, "half": 1.6e+20}, "with_1e20_defects_per_cm3": {"fall_at_300_K_percent": 42, "added_thermal_resistivity_at_300_K_m_K_per_kW": 20, "conductivity_at_300_K_with_part_of_the_scattering_W_per_m_K": {"the change of mass alone": 26.5, "the change of the bonds alone": 27.2}, "other_conductivities_W_per_m_K": {"across c, at 300 K": {"pure": 36.7, "with_defects": 21.6}, "along c, at 300 K": {"pure": 36.6, "with_defects": 20.6}, "at 200 K": {"pure": 71.3, "with_defects": 31.2}, "at 400 K": {"pure": 25.2, "with_defects": 16.8}, "at 600 K": {"pure": 15.9, "with_defects": 12.2}, "with boundaries that limit free paths to 20 nm, at 300 K": {"pure": 12.9, "with_defects": 9.0}, "with boundaries that limit free paths to 100 nm, at 300 K": {"pure": 21.5, "with_defects": 12.6}, "with boundaries that limit free paths to 1000 nm, at 300 K": {"pure": 30.5, "with_defects": 16.6}}, "below_which_half_of_the_heat_is_carried_by_relaxation_times_at_300_K": {"frequency_THz": {"pure": 5.1}, "free_path_nm": {"pure": 51}}, "mean_scattering_rates_of_phonons_at_300_K_per_ns": {"2 THz": {"by_the_defects": 6.5, "by_their_mass_alone": 4.4, "by_their_bonds_alone": 1.4, "in_the_pure_crystal": 35}, "3 THz": {"by_the_defects": 100, "by_their_mass_alone": 73, "by_their_bonds_alone": 7.7, "in_the_pure_crystal": 80}, "4 THz": {"by_the_defects": 560, "by_their_mass_alone": 550, "by_their_bonds_alone": 30, "in_the_pure_crystal": 140}, "6 THz": {"by_the_defects": 290, "by_their_mass_alone": 83, "by_their_bonds_alone": 280, "in_the_pure_crystal": 280}, "8 THz": {"by_the_defects": 280, "by_their_mass_alone": 68, "by_their_bonds_alone": 270, "in_the_pure_crystal": 380}, "12 THz": {"by_the_defects": 260, "by_their_mass_alone": 42, "by_their_bonds_alone": 250, "in_the_pure_crystal": 380}}}, "lowest_resonance": {"frequency_THz": 3.7}, "the_guest's_neighbours": [{"to": "3 O", "distance_Å": 1.86, "stretching_constant_eV_per_Å2": 20.0}, {"to": "3 O", "distance_Å": 1.94, "stretching_constant_eV_per_Å2": 9.4}], "Al's_neighbours_in_the_pure_crystal": [{"to": "3 O", "distance_Å": 1.85, "stretching_constant_eV_per_Å2": 6.4}, {"to": "3 O", "distance_Å": 1.97, "stretching_constant_eV_per_Å2": 1.4}], "principal_stiffnesses_against_moving_that_atom_alone_eV_per_Å2": {"W": [41.4, 50.8, 50.8], "Al in the pure crystal": [19.9, 22.7, 22.7]}}, "PBEsol": {"mean_conductivity_at_300_K_without_free_carriers_W_per_m_K": {"pure": 35.9, "1e17 per cm³": 35.9, "1e18 per cm³": 35.4, "1e19 per cm³": 32.2, "1e20 per cm³": 20.6, "1e21 per cm³": 8.62}, "defects_per_cm3_that_lower_it_by": {"a tenth": 9.6e+18, "half": 1.5e+20}, "with_1e20_defects_per_cm3": {"fall_at_300_K_percent": 43, "added_thermal_resistivity_at_300_K_m_K_per_kW": 21, "conductivity_at_300_K_with_part_of_the_scattering_W_per_m_K": {"the change of mass alone": 25.9, "the change of the bonds alone": 26.5}, "other_conductivities_W_per_m_K": {"across c, at 300 K": {"pure": 36.1, "with_defects": 21.0}, "along c, at 300 K": {"pure": 35.5, "with_defects": 19.7}, "at 200 K": {"pure": 69.5, "with_defects": 30.2}, "at 400 K": {"pure": 24.7, "with_defects": 16.3}, "at 600 K": {"pure": 15.6, "with_defects": 11.9}, "with boundaries that limit free paths to 20 nm, at 300 K": {"pure": 12.7, "with_defects": 8.81}, "with boundaries that limit free paths to 100 nm, at 300 K": {"pure": 21.2, "with_defects": 12.3}, "with boundaries that limit free paths to 1000 nm, at 300 K": {"pure": 29.9, "with_defects": 16.1}}, "below_which_half_of_the_heat_is_carried_by_relaxation_times_at_300_K": {"frequency_THz": {"pure": 5.0}, "free_path_nm": {"pure": 49}}, "mean_scattering_rates_of_phonons_at_300_K_per_ns": {"2 THz": {"by_the_defects": 7.2, "by_their_mass_alone": 5.0, "by_their_bonds_alone": 1.5, "in_the_pure_crystal": 36}, "3 THz": {"by_the_defects": 120, "by_their_mass_alone": 91, "by_their_bonds_alone": 8.5, "in_the_pure_crystal": 81}, "4 THz": {"by_the_defects": 530, "by_their_mass_alone": 510, "by_their_bonds_alone": 33, "in_the_pure_crystal": 140}, "6 THz": {"by_the_defects": 290, "by_their_mass_alone": 76, "by_their_bonds_alone": 290, "in_the_pure_crystal": 280}, "8 THz": {"by_the_defects": 280, "by_their_mass_alone": 67, "by_their_bonds_alone": 270, "in_the_pure_crystal": 360}, "12 THz": {"by_the_defects": 260, "by_their_mass_alone": 39, "by_their_bonds_alone": 250, "in_the_pure_crystal": 380}}}, "lowest_resonance": {"frequency_THz": 3.7}, "the_guest's_neighbours": [{"to": "3 O", "distance_Å": 1.87, "stretching_constant_eV_per_Å2": 19.3}, {"to": "3 O", "distance_Å": 1.95, "stretching_constant_eV_per_Å2": 10.0}], "Al's_neighbours_in_the_pure_crystal": [{"to": "3 O", "distance_Å": 1.86, "stretching_constant_eV_per_Å2": 6.4}, {"to": "3 O", "distance_Å": 1.97, "stretching_constant_eV_per_Å2": 1.6}], "principal_stiffnesses_against_moving_that_atom_alone_eV_per_Å2": {"W": [40.0, 48.5, 48.5], "Al in the pure crystal": [19.0, 21.7, 21.7]}}}, "agreement": "At 300 K, 1e20 of these defects per cm³ lower the mean conductivity by 43% in r²SCAN, 42% in HSE06 and 43% in PBEsol. So the methods agree closely on the added resistivity, whose largest value is 1.06 times the smallest. Beside that of the Al that it replaces, the guest's mean stiffness is 111% higher in r²SCAN, 119% higher in HSE06 and 120% higher in PBEsol. In every method the changes of mass and of the bonds scatter about equally. The lowest resonance is at 3.8 THz in r²SCAN, 3.7 THz in HSE06 and 3.7 THz in PBEsol.", "structure": {"host": {"cell_in_Å": {"r²SCAN": {"a": 4.754, "c": 12.98}, "HSE06": {"a": 4.751, "c": 12.973}, "PBEsol": {"a": 4.773, "c": 13.008}}, "sites_in_r²SCAN": [["Al", "12c", 0.0, 0.0, 0.1482], ["O", "18e", 0.3063, 0.0, 0.25]], "starting_structure": "a measured one from the Crystallography Open Database"}, "the_guest's_place_in_r²SCAN_as_fractions_of_the_cell": [0.0, 0.0, 0.165], "nearby_atoms_in_r²SCAN_in_Å_from_the_guest_with_x_along_a_and_y_in_the_plane_of_a_and_b": [["W", 0.0, 0.0, 0.0], ["O", 1.57, 0.03, 1.02], ["O", -0.81, 1.34, 1.02], ["O", -0.76, -1.37, 1.02], ["O", 0.89, 1.36, -1.08], ["O", -1.62, 0.09, -1.08], ["O", 0.74, -1.45, -1.08], ["Al", -2.5, 1.45, 0.23], ["Al", 0.0, -2.89, 0.23], ["Al", 2.51, 1.44, 0.23]]}, "notes": {"on all the methods": ["These values are for this defect alone, spread at random, with no clusters or precipitates. The higher concentrations may be far more than the crystal can dissolve.", "A charged defect comes with free carriers or with other defects that balance its charge, and their own scattering is left out, as is any heat that carriers conduct. For a shallow dopant, the free carriers can scatter more than the dopant does.", "The charge's pull on the ions is included only within the supercell. In 16 tests in r²SCAN, carrying it on to 11 Å by Coulomb's law typically raised the added resistivity by about 10% (from −4 to +21%), so it's probably a little low here, unless other charges screen that pull. The rates at the lowest frequencies typically rose by half, and at most nearly threefold, while some others fell. In 56 more tests it moved the lowest resonance by over 10% in about a tenth, and at most by a factor of two.", "Spin–orbit coupling is left out.", "In r²SCAN, the added resistivity at 1e20 per cm³ changes by 0.34% without the finest mesh of wavevectors, by relaxation times, and by 2.3% if the second neighbours' own force constants come from the strain alone.", "One of the pure crystal's shear moduli can be found from its long waves in two ways, which elasticity requires to agree. As speeds of sound, they differ by 7% in r²SCAN, probably from errors in the supercell's most distant force constants. ", "The pure crystal's own force constants and scattering rates were calculated once beforehand, in 304 core-hours, which the runs below leave out.", "VASP prints its BRMIX warning once in a charged cell's first, rough run, since that starts from neutral atoms' density. That one is harmless."]}, "run_times": ["r²SCAN relaxation in VASP, 2 runs (80 to 160 atoms): 373 to 1,319 s each on 16 vCPUs (AMD EPYC, Intel Xeon).", "r²SCAN force constants in VASP, 6 runs (80 to 160 atoms): 1,333 to 2,509 s each on 16 vCPUs (AMD EPYC, Intel Xeon).", "the change in the force constants, and the supercell's stability, 10 runs: 1 to 2 s each on 4 vCPUs (AMD EPYC, Intel Xeon).", "the change in the force constants, matched between the supercells, 3 runs: 2 s each on 4 vCPUs (Intel Xeon).", "the T-matrix, and the Boltzmann equation in phono3py, 3 runs: 273 to 407 s each on 16 vCPUs (AMD EPYC, Intel Xeon).", "the scattering's phase shifts, for any resonances, 3 runs: 118 to 179 s each on 16 vCPUs (AMD EPYC, Intel Xeon).", "HSE06 relaxation in VASP (80 atoms): 697 s on 16 vCPUs (AMD EPYC).", "HSE06 force constants in VASP, 2 runs (80 atoms): 2,876 to 3,611 s each on 16 vCPUs (AMD EPYC).", "PBEsol relaxation in VASP (80 atoms): 144 s on 16 vCPUs (AMD EPYC).", "PBEsol force constants in VASP (80 atoms): 808 s on 16 vCPUs (AMD EPYC)."]}